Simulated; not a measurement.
{"formula": "Fe6CoGe", "space_group": "P4/mmm", "property": "optical response and colour of a metal", "method": {"name": "r²SCAN", "program": "dft", "known_error": "In our tests on 21 metals, its reflectance near 633 nm missed the measured one by 4 percentage points in the median, but by 19 to 28 in copper, TiN and AuAl₂, and in an earlier test by 38 in VN."}, "notes": ["The spectrum is that of independent particles, without local fields or spin–orbit coupling. The free electrons' damping isn't calculated, but taken as 0.1 eV. The transitions between bands are smeared by 0.1 eV, and their lifetimes, which would smooth peaks and dips, are left out.", "A reflectance is a flat surface's at normal incidence, and the colour is that of its mirror reflection in daylight. They and ε are means over polarisations. The film is free-standing and has that mean ε, and the sunlight is AM1.5G. The sphere is far smaller than the wavelength, and a value for a range is a mean over photon energy.", "These are the figures of the magnetic order that is given, and can change much with that order. The plasma energy and colour can be far off if the moments are false.", "The lowest plasmon is taken as the first energy at which ε₁ rises through zero with an ε₂ under 2, or under 5 if that zero is sharp. The strongest peak of energy loss can lie far higher. Over 8 eV ε₁ often grazes zero, so the plasmon can be many eV wide, and another zero could have counted. Its energy hasn't been tested against measurement.", "The remaining notes are on the crystal's structure and ground state.", "r²SCAN puts the magnetic metals Cr, Fe and Co too low in energy beside many of their compounds, so one that has been made can seem unstable, most of all where that element is among its competing phases.", "r²SCAN can give a metal moments that are too large, or that the real one lacks, and can choose the wrong order."], "structure": {"cell": {"a": 4.065, "c": 5.759}, "sites": [["Fe", "1a", 0, 0, 0], ["Fe", "1d", 0.5, 0.5, 0.5], ["Fe", "4i", 0, 0.5, 0.2599], ["Co", "1b", 0, 0, 0.5], ["Ge", "1c", 0.5, 0.5, 0]], "relaxed_in": "r²SCAN", "starting_structure": "a calculated one from the Open Quantum Materials Database"}, "values": {"unscreened_plasma_energy_of_free_electrons_eV": 5.38, "least_unscreened_plasma_energy_over_polarisations_eV": 5.25, "polarisation_of_plasmon_and_onset": "none, as they are those of the mean ε", "lowest_plasmon_eV": 16.8, "interband_onset_eV": null, "reflectance_percent": {"450 nm": 53, "550 nm": 55, "633 nm": 56, "650 nm": 56}, "permittivity_at_633_nm": {"ε1": -2.7, "ε2": 20}, "interband_ε2": {"0.5 eV": 49, "0.75 eV": 42, "1 eV": 38, "1.25 eV": 33, "1.5 eV": 26, "2 eV": 20, "3 eV": 14, "5 eV": 6.3}, "plasmonic_quality_−ε1/ε2_at_633_nm": 0.14, "colour_CIELAB": {"L*": 79, "a*": 0, "b*": 3, "C*": 3}, "sunlight_absorbed_by_an_opaque_piece_percent": 37, "daylight_through_a_10_nm_film_percent": 24, "width_of_hyperbolic_range_eV": 0.0, "absorption_of_a_small_sphere_in_water_um2_per_um3": {"400 to 700 nm": 16, "700 to 1350 nm": 4.9}, "mean_interband_ε2_from_800_to_2500_nm": 37}, "ground_state": {"method": "r²SCAN", "program": "dft", "energy_above_hull_meV_per_atom": 31, "magnetic_order": "ferromagnetic"}, "notes_on_the_results": {"notes": ["The free electrons' plasma energy is 5.38 eV (5.3 across c and 5.6 along c). The mean ε₁ first rises through zero at 6.29 eV, but with an ε₂ of 5.2 that is too damped to count as a plasmon. The lowest zero that is sharp, or has little loss, is the plasmon at 16.80 eV.", "The mean ε₂ of the transitions between bands is already over 1 at 0.3 eV, the lowest energy that is looked at, so no onset is given. A clear window, in which it stays under 1 just above the plasmon, is looked for only where the plasmon lies under 5 eV.", "At 633 nm, by axis, ε is −4.2 + 20i across c and 0.24 + 20i along c. Depending on the polarisation, it reflects 58% across c and 53% along c, a contrast of 5 points.", "The absorption of a small sphere of it in water has no strong, clear peak between 0.5 and 5 eV, but rises to 82 μm² per μm³ by 5 eV. The sphere's plasmon needs ε₁ near −3.5 and a small ε₂.", "From 6.53 eV to 7.03 eV, ε₁ is negative for one polarisation and positive for another, and that is the widest of several such stretches. But to count as hyperbolic it has to be larger in size than ε₂ in both, and no such range is 0.05 eV wide. Within that stretch it comes nearest at 6.84 eV, where ε is −0.58 + 5.6i across c and 0.60 + 5.9i along c."]}, "run_times": {"this_property": ["r²SCAN single point with independent-particle optics (8 atoms, 864 k-points, 67 empty bands, spin-polarised): 19 min on 4 vCPUs (AMD EPYC)."]}}